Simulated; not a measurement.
{"formula": "La2Pt3Ga4Sn", "space_group": "P-4m2", "property": "electric field gradients and quadrupole couplings", "method": {"name": "r²SCAN", "program": "dft", "known_error": "These runs use's own PAW data, which differ from the ground state's."}, "notes": ["The gradients are for atoms at rest. Vzz is the tensor's principal value of largest size. A coupling is the size of eQVzz/h, for the isotope's tabulated quadrupole moment Q (Stone, IAEA, INDC(NDS)-0833, 2021). A site's number counts its element's sites in the structure's order.", "Spin–orbit coupling is left out, which can move the gradients at and beside Pt and Sn. In our tests it moved some heavy elements' by next to nothing, and Bi's in Bi₂Se₃ by over half."], "caution": "Some of these results are doubtful; see the notes after them.", "values": {"sites": {"La": {"Vzz_1e21_V_per_m2": 6.62, "asymmetry": 0.54, "isotope": "139La", "quadrupole_coupling_size_MHz": 33.0, "highest_NQR_line_MHz": 6.85}, "Pt1": {"Vzz_1e21_V_per_m2": -11.1, "asymmetry": 0.0, "Vzz_axis": "along c"}, "Pt2": {"Vzz_1e21_V_per_m2": 2.26, "asymmetry": 0.61, "Vzz_axis": "at right angles to c"}, "Ga1": {"Vzz_1e21_V_per_m2": -1.75, "asymmetry": 0.0, "isotope": "69Ga", "quadrupole_coupling_size_MHz": 7.22, "highest_NQR_line_MHz": 3.61}, "Ga2": {"Vzz_1e21_V_per_m2": -0.99, "asymmetry": 0.0, "isotope": "69Ga", "quadrupole_coupling_size_MHz": 4.09, "highest_NQR_line_MHz": 2.04}, "Ga3": {"Vzz_1e21_V_per_m2": 3.68, "asymmetry": 0.66, "isotope": "69Ga", "quadrupole_coupling_size_MHz": 15.2, "highest_NQR_line_MHz": 8.13}, "Sn": {"Vzz_1e21_V_per_m2": -16.1, "asymmetry": 0.0}}}, "structure": {"cell": {"a": 4.368, "c": 10.673}, "sites": [["La", "2g", 0, 0.5, 0.2617], ["Pt", "1a", 0, 0, 0], ["Pt", "2g", 0, 0.5, 0.622], ["Ga", "1c", 0.5, 0.5, 0.5], ["Ga", "1d", 0, 0, 0.5], ["Ga", "2g", 0, 0.5, 0.8518], ["Sn", "1b", 0.5, 0.5, 0]], "relaxed_in": "r²SCAN", "starting_structure": "a calculated one from the Alexandria database"}, "ground_state": {"method": "r²SCAN", "program": "dft", "energy_above_hull_meV_per_atom": 38, "magnetic_order": "none"}, "notes_on_the_results": {"notes": ["At Pt2, a coarser mesh of k-points changes the gradient by 7%.", "By Löwdin's projections in the DFT code, Pt1's d orbitals hold 9.07 electrons, and dxy + dx²−y² − (dxz + dyz)/2 − dz² is +0.04, with z along the axis of Vzz; Pt2's d orbitals hold 8.98 electrons, and dxy + dx²−y² − (dxz + dyz)/2 − dz² is +0.01, with z along the axis of Vzz. These counts move charge from anions to cations, so they compare only between sites with like neighbours, and to about 0.03 electron. A positive imbalance makes Vzz more positive, but uneven p orbitals, which aren't counted, often outweigh it.", "The gradient at Pt1 and Pt2 is what is left of large parts that cancel.", "At La, Ga1, Ga2, Ga3 and Sn, a coarser mesh of k-points may change the gradient by up to a quarter, or by 0.04 × 10²¹ V/m² where it is small.", "We haven't compared a gradient at Pt1 and Pt2 with measurement, so the known error doesn't cover it."]}, "run_times": {"this_property": ["r²SCAN single point with electric field gradients (10 atoms, 1,960 k-points): 2.1 min on 4 vCPUs (Intel Xeon).", "r²SCAN single point with electric field gradients on a coarser k-mesh as a check (10 atoms, 968 k-points): 97 s on 4 vCPUs (Intel Xeon).", "r²SCAN single point (10 atoms, 432 k-points): 45 s on 4 vCPUs (AMD EPYC).", "Together these used 18 vCPU-minutes."]}}